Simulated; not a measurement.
{"formula": "C10H22MgO2", "space_group": "C2/c", "property": "point defect", "of": {"defect": "H vacancy", "site_is_one_of": [["H", "8f", 0.068, 0.2132, 0.5961], ["H", "8f", 0.0652, 0.392, 0.8344], ["H", "8f", 0.084, 0.529, 0.6254], ["H", "8f", 0.1127, 0.1512, 0.9886], ["H", "8f", 0.1329, 0.4852, 0.4633], ["H", "8f", 0.1491, 0.0272, 0.6732], ["H", "8f", 0.1567, 0.0781, 0.4704], ["H", "8f", 0.1873, 0.3164, 0.15], ["H", "8f", 0.2125, 0.279, 0.3544], ["H", "8f", 0.1986, 0.3726, 0.8939], ["H", "8f", 0.2084, 0.5478, 0.2038]]}, "method": {"name": "r²SCAN+rVV10 supercell at one k-point, searched from several starting structures in PBEsol, corrected for its size, and set against HSE06's band edges", "program": "VASP 6.6.1, with our DFT code for the band edges and the permittivity, and pydefect 0.10.1 for the correction"}, "notes": ["The remaining notes are on the crystal's structure and ground state.", "The gap in r²SCAN+rVV10 is typically 20 to 30% too narrow, by our tests."], "caution": "Some of these results are doubtful; see the notes after them.", "structure": {"cell": {"a": 13.954, "b": 7.131, "c": 12.205, "beta": 110.36}, "sites": [["Mg", "4e", 0, 0.2077, 0.25], ["H", "8f", 0.068, 0.2132, 0.5961], ["H", "8f", 0.0652, 0.392, 0.8344], ["H", "8f", 0.084, 0.529, 0.6254], ["H", "8f", 0.1127, 0.1512, 0.9886], ["H", "8f", 0.1329, 0.4852, 0.4633], ["H", "8f", 0.1491, 0.0272, 0.6732], ["H", "8f", 0.1567, 0.0781, 0.4704], ["H", "8f", 0.1873, 0.3164, 0.15], ["H", "8f", 0.2125, 0.279, 0.3544], ["H", "8f", 0.1986, 0.3726, 0.8939], ["H", "8f", 0.2084, 0.5478, 0.2038], ["C", "8f", 0.082, 0.0619, 0.5976], ["C", "8f", 0.0959, -0.0011, 0.4861], ["C", "8f", 0.1349, 0.4737, 0.8776], ["C", "8f", 0.1433, 0.3577, 0.304], ["C", "8f", 0.1566, 0.4259, 0.1913], ["O", "8f", 0.0038, 0.0338, 0.3877]], "relaxed_in": "r²SCAN+rVV10", "starting_structure": "a measured one from the Crystallography Open Database"}, "values": {"stable_charges": null, "transition_levels": null, "formation_energy_with_fermi_level_at_valence_band_top_eV": null, "formation_energy_with_fermi_level_in_mid_gap_eV": null}, "ground_state": {"method": "r²SCAN+rVV10", "program": "our DFT code", "energy_above_hull_meV_per_atom": 246, "magnetic_order": "none"}, "notes_on_the_results": {"notes": ["Charges from +3 to −1 were calculated, in a supercell of 210 atoms whose images lie 12.2 Å apart. There, at one mean-value k-point, away from Γ, VASP relaxed ten defect structures with PBEsol, and then, with r²SCAN+rVV10, the best at each charge that the defect held. A relaxation stops, often at its first step in the second functional, once it is predicted to gain under 4 meV more in the first or 8 meV in the second, and that gain is counted. One that runs out of steps may have up to 50 meV left. The size correction (after Kumagai and Oba) uses a static permittivity of 3.0 to 3.5 by axis. Of the eleven sites that H has, only three were calculated.", "The band edges are HSE06's, by our DFT code, 4.6 eV apart. Aligned by the mean electrostatic potential, HSE06's valence-band top lies 0.49 eV below r²SCAN+rVV10's, and its conduction-band bottom 0.50 eV above r²SCAN+rVV10's, whose gap is 3.59 eV with the supercell's settings. Unless it is said below, a deep level stays put while those edges move, so its depth changes by that edge's shift.", "The defect's levels aren't settled, since at a charge of +3 a run didn't finish or didn't settle.", "The study goes on without counting those runs of the defect, so none of the numbers below is settled. That leaves no calculated state at a charge of +3, though one there may be stable. It may lie far lower, so any formation energy below may be far too high, and any charge beyond those that were calculated is a guess. As the Fermi level rises through the gap, the defect's charge goes from +1 to 0, then −1. (+1/0) lies 1.47 eV above the valence-band top and 3.10 eV below the conduction-band bottom. (0/−1) lies 3.75 eV above the valence-band top and 0.82 eV below the conduction-band bottom.", "At a charge of +1, its nearest C (at first 1.11 Å away) moves about 0.6 Å outwards. At a charge of 0, with one unpaired electron and 86% of the atoms' spin on two C, its nearest C (at first 1.11 Å away) moves about 0.4 Å outwards. At a charge of −1, its nearest C (at first 1.11 Å away) moves about 0.1 Å inwards.", "Formation energy, not settled: 1.14 eV with the Fermi level in mid-gap (−0.34 eV at the valence-band top and 0.31 eV at the conduction-band bottom), with a chemical potential, counted from the element at 0 K, of −0.32 eV for H, in equilibrium with elemental C and solid CH₄ from the Materials Project. By these energies the crystal can't form from H₂ and O₂ at 1000 K and 1 bar (−0.71 eV for H and −1.10 eV for O), so, of the growths that its competing phases allow, the one that needs the least of those gases is taken, whether or not it is the best. Where the energy is below zero, the defect would form until it had moved the Fermi level. These energies put the crystal 246 meV per atom above its competing phases of other formulas, so it is taken as level with them, which narrows the chemical potentials' range or fixes them.", "At a charge of +1 the defect can capture an electron from the conduction-band bottom, which frees 3.10 eV. Its luminescence isn't settled, since its levels aren't, so these numbers are only for information. The atoms then move, by 2.7 amu^½ Å in mass-weighted distance, and give 1.01 eV to phonons, so the emission peaks at 2.09 eV. Of that relaxation, 0.14 eV is the correction for the cell's size, mostly for the ions' polarisation beyond it. The motion and its forces are only those within the cell. By the forces that set off that motion, the phonons' mean energy is 98 meV, and so the Huang–Rhys factor is 10. That makes the band 0.74 eV wide at half its height in the cold, and 0.76 eV at 300 K. The two states' parabolas cross 1.1 eV up, which is the classical barrier to capture without light. Any error in HSE06's gap passes into these energies.", "At a charge of +3 at least one starting structure didn't settle, or rearranged the whole cell, and is left out. It didn't settle on every site, so a lower one may have been missed.", "The remaining notes are on the crystal's structure and ground state.", "Its volume ends 6% smaller than in the measured structure from which it began. The calculation leaves out thermal and zero-point expansion."], "on_the_method": {"known_error": "This sort of defect wasn't checked systematically, but donors' levels deeper than 0.1 eV were 0.4 eV from measured ones on average, and anion vacancies' 0.6 eV; formation energies were 0.5 eV off for Schottky and Frenkel pairs, nearly all in halides, and a like calculation of neutral oxygen vacancies was 0.8 eV off."}}, "run_times": {"this_property": ["Our DFT code, r²SCAN single point, 2 runs (70 atoms): 8 s (24 k-points) and 13 s (72 k-points) on 16 vCPUs (AMD EPYC).", "Our DFT code, r²SCAN single point with band energies, 3 runs (70 atoms, 24 k-points): from 11 s (bands at 15 k-points) to 21 s (bands at 61 k-points) on 16 vCPUs (AMD EPYC), summing to 49 s.", "Our DFT code, HSE06 single point with band energies (70 atoms, 15 k-points, bands at 3 k-points): 3.5 min on 16 vCPUs (AMD EPYC).", "Our DFT code, r²SCAN single point with band energies (70 atoms, 32 k-points, bands at 4 k-points): 10 s on 16 vCPUs (AMD EPYC).", "Our DFT code, r²SCAN DFPT Γ-point phonons, permittivity and Born charges with their ground state (70 atoms, 24 k-points, further k-points of its own for the field's response): 2.6 min on 16 vCPUs (AMD EPYC).", "pydefect, finite-size charge corrections, 7 runs: 2 to 4 s each on 4 vCPUs, summing to 22 s.", "Its runs, timed or not, include those on the perfect crystal, and any on an element, but not those behind its hull of competing phases."]}}